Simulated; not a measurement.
{"formula": "Y6Sc2Zn", "space_group": "P4_2/mnm", "property": "magnetic ground state among collinear orders", "method": {"name": "r²SCAN", "program": "dft", "known_error": "On metals with no moment on V to Ni or in an f shell in our tests, it told rightly whether a magnet has a net moment or is an antiferromagnet in 4 of 7, gave moments to 7 of 18 that have no magnetic order, and made weak magnets' moments several times too large. Its competing phases and elements may have used any of our builds. Put on one zero, their energies agreed within 0.13 meV per atom in nine of ten, but about one magnetic run in fifty ended in another state."}, "notes": ["The moments are spins alone, and a site's is that within a sphere whose radius is about 0.4 of its atom's shortest bond.", "A label such as Y1 counts that element's sites, in the structure's order.", "r²SCAN can give a metal moments that are too large, or that the real one lacks, and can choose the wrong order."], "caution": "Some of these results are doubtful; see the notes after them.", "values": {"magnetic_order": "antiferromagnetic", "kind_of_order_is_decided_in_this_method": true, "net_moment_μB_per_formula_unit": 0.0, "site_moments_μB": {"Y1": [0.09, -0.09], "Sc": [0.52, -0.52]}, "list_of_orders": [{"order": "the ground state's order (spins opposed in none of the Sc–Sc pairs at 5.28 Å, all at 5.70 Å and none at 7.14 Å)", "energy_meV_per_magnetic_atom": -56}, {"order": "weak moments", "energy_meV_per_magnetic_atom": -41}, {"order": "spins opposed in none of the Y2–Y2 pairs at 3.78 Å, all at 3.90 Å, none of the Sc–Sc pairs at 5.28 Å, half at 5.70 Å and all at 7.14 Å (0.4 μB on Sc)", "energy_meV_per_magnetic_atom": -31}, {"order": "parallel spins (0.2 μB on Sc)", "energy_meV_per_magnetic_atom": 0}]}, "structure": {"cell": {"a": 9.98, "c": 5.291}, "sites": [["Y", "4f", 0.3799, 0.3799, 0], ["Y", "8i", 0.0396, 0.3097, 0], ["Sc", "4g", 0.2852, 0.7148, 0], ["Zn", "2a", 0, 0, 0]], "relaxed_in": "r²SCAN", "starting_structure": "a calculated one from the Alexandria database"}, "ground_state": {"method": "r²SCAN", "program": "dft", "energy_above_hull_meV_per_atom": 100}, "notes_on_the_results": {"notes": ["By their coarse meshes of k-points, the list's energies can be several meV off.", "Spins are parallel out to 5.29 Å, and opposed in all of the Sc–Sc pairs at 5.69 Å and in none at 6.06 Å. The spins form alternating (001) layers, 2.6 Å apart.", "This is the lowest state found from 13 collinear starts. The list's distances and energies, per Sc, are from rougher runs with fewer k-points, on the structure relaxed from parallel spins. With the two compared states relaxed and with the full k-points, this state lies 61 meV per Sc below parallel spins. The list leaves out further states, from −25 up."]}}